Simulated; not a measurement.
{"formula": "AgMn(PO4)2", "space_group": "P-1", "property": "Bader charges", "method": {"name": "r²SCAN+U (U = 1.7 eV on Mn), with Bader's analysis of the density", "program": "our DFT code", "known_error": "In our tests on over 100 crystals, our DFT code's and VASP's mean charges of an element differed by 0.01 e in the median, and by about 0.3 e at most, in perchlorates, where our DFT code's match a calculation with all the electrons."}, "notes": ["Sites are numbered by element in the order of the structure's list, and are given only where an element's atoms differ by 0.05 e or more.", "A Bader charge is not an oxidation state: in a salt it's usually smaller, and in an alloy it also counts how the atoms share the space.", "Our own script averages the atoms' charges, and gives any maximum of the density on a bond between two like atoms of a non-metal or metalloid to those atoms.", "The remaining notes are on the crystal's structure and ground state.", "r²SCAN+U can choose the wrong magnetic order, or give one to a crystal that really has none."], "caution": "The crystal's structure or ground state is in some doubt; see the notes after the results.", "structure": {"cell": {"a": 4.697, "b": 4.725, "c": 7.883, "alpha": 83.02, "beta": 83.57, "gamma": 60.62}, "sites": [["Ag", "1a", 0, 0, 0], ["Mn", "1h", 0.5, 0.5, 0.5], ["P", "2i", 0.1895, 0.1958, 0.2987], ["O", "2i", 0.1413, 0.5251, 0.6412], ["O", "2i", 0.2166, 0.8607, 0.3577], ["O", "2i", 0.2184, 0.2202, 0.1018], ["O", "2i", 0.4762, 0.2229, 0.3563]], "relaxed_in": "r²SCAN+U (U = 1.7 eV on Mn)", "starting_structure": "a calculated one from the Alexandria database"}, "values": {"mean_charges_e": {"Ag": 1.04, "Mn": 2.15, "P": 3.88, "O": -1.37}, "charges_of_unlike_sites_e": {"O1": -1.39, "O2": -1.38, "O3": -1.33, "O4": -1.37}, "mean_basin_volumes_Å3": {"Ag": 23.1, "Mn": 6.5, "P": 2.8, "O": 14.4}}, "ground_state": {"method": "r²SCAN+U", "program": "our DFT code", "energy_above_hull_meV_per_atom": 72, "magnetic_order": "ferrimagnetic"}, "notes_on_the_results": {"notes": ["The remaining notes are on the crystal's structure and ground state.", "The crystal's relaxation moved far from the starting structure.", "The crystal's relaxation began in space group R-3 with 12 atoms in the primitive cell, and didn't keep that symmetry.", "The crystal has moments on Ag, which has no U, and in our tests on such compounds so narrow a gap in r²SCAN+U was typically a seventh of HSE06's."]}, "run_times": {"this_property": ["Our DFT code, r²SCAN+U single point with Bader charges (12 atoms, 660 k-points, spin-polarised): 75 s on 16 vCPUs (AMD EPYC)."]}}